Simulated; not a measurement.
{"formula": "Au2SbSe", "space_group": "Cm", "property": "Mössbauer parameters", "of": {"nucleus": "197Au"}, "method": {"name": "r²SCAN", "program": "dft", "known_error": "Those of linear gold(I) were 11 to 38% too small, and those of square-planar gold(III) up to 1.9 mm/s off, most of all where the measured one is near zero."}, "notes": ["Spin–orbit coupling is left out, which can move the gradients at and beside Au and Sb. In our tests it moved some heavy elements' by next to nothing, and Bi's in Bi₂Se₃ by over half.", "The line was fitted to shifts from −1.47 to +2.45 mm/s, so one outside that range may be further off."], "structure": {"cell": {"a": 7.913, "b": 4.163, "c": 6.551, "beta": 116.07}, "sites": [["Au", "2a", 0, 0, 0], ["Au", "2a", 0.2857, 0, 0.7647], ["Sb", "2a", 0.5752, 0, 0.5538], ["Se", "2a", 0.6786, 0, 0.221]], "relaxed_in": "r²SCAN", "starting_structure": "a calculated one from the Alexandria database"}, "values": {"sites": {"Au1": {"isomer_shift_mm_per_s": null, "quadrupole_splitting_mm_per_s": 3.01, "Vzz_1e21_V_per_m2": 27.0, "asymmetry": 0.57, "Vzz_axis": "at 89° to its shortest bond (to Se)"}, "Au2": {"isomer_shift_mm_per_s": null, "quadrupole_splitting_mm_per_s": -3.27, "Vzz_1e21_V_per_m2": -28.4, "asymmetry": 0.74, "Vzz_axis": "along b"}}}, "ground_state": {"method": "r²SCAN", "program": "dft", "energy_above_hull_meV_per_atom": 94, "magnetic_order": "none"}, "notes_on_the_results": {"notes": ["The parameters are for atoms at rest. Velocities are for the γ ray of 77.3 keV. The splitting has the sign of eQVzz, for the ground level's tabulated quadrupole moment Q of +547 mb (Stone, IAEA, INDC(NDS)-0833, 2021). A site's number counts its element's sites in the structure's order.", "At Au1 the isomer shift comes out as +0.90 mm/s.", "At Au2 the isomer shift comes out as +3.41 mm/s.", "By Löwdin's projections in the DFT code, Au1's d orbitals hold 9.69 electrons, and dxy + dx²−y² − (dxz + dyz)/2 − dz² is −0.15, with z along the axis of Vzz; Au2's d orbitals hold 9.65 electrons, and dxy + dx²−y² − (dxz + dyz)/2 − dz² is +0.10, with z along the axis of Vzz. These counts move charge from anions to cations, so they compare only between sites with like neighbours, and to about 0.03 electron. A positive imbalance makes Vzz more positive, but uneven p orbitals, which aren't counted, often outweigh it.", "The isomer shift is against a source in Pt, from the density at the nucleus by a straight line that is fitted to the measured shifts of 12 sites. It misses those by nearly a fifth of their range, so the shift isn't given as a value."]}, "run_times": {"this_property": ["r²SCAN single point with electric field gradients (4 atoms, 10,800 k-points): 4.2 min on 16 vCPUs (Intel Xeon).", "r²SCAN single point with electric field gradients on a coarser k-mesh as a check (4 atoms, 4,080 k-points): 3.8 min on 4 vCPUs (Intel Xeon).", "r²SCAN single point (4 atoms, 2,304 k-points): 49 s on 16 vCPUs (Intel Xeon).", "Together these used 95 vCPU-minutes."]}}